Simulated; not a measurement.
{"formula": "Ti4Co3Pd", "space_group": "R-3m", "property": "magnetic ground state among collinear orders", "method": {"name": "r²SCAN", "program": "dft", "known_error": "On metals of V to Ni other than oxides and halides in our tests, it told rightly whether a magnet has a net moment or is an antiferromagnet in 82 of 96, made strong magnets' net moments 14% too large on average, and gave moments to 13 of 22 that have no magnetic order. Its competing phases and elements may have used any of our builds. Put on one zero, their energies agreed within 0.13 meV per atom in nine of ten, but about one magnetic run in fifty ended in another state."}, "notes": ["The moments are spins alone, and a site's is that within a sphere whose radius is about 0.4 of its atom's shortest bond.", "A label such as Ti1 counts that element's sites, in the structure's order.", "Moments that are too large can reverse the polarisation's sign, as they do in iron.", "r²SCAN puts the magnetic metals Cr, Fe and Co too low in energy beside many of their compounds, so one that has been made can seem unstable, most of all where that element is among its competing phases.", "In our tests r²SCAN made most magnetic metals' net moments too large, a few by over half. A weak moment can be several times too large, and even a large one may not be real."], "caution": "Some of these results are doubtful; see the notes after them.", "values": {"magnetic_order": "ferromagnetic", "kind_of_order_is_decided_in_this_method": false, "net_moment_μB_per_formula_unit": 2.19, "magnetisation_T": 0.23, "site_moments_μB": {"Ti1": -0.39, "Ti2": -0.29, "Co1": 1.52, "Co2": 1.53, "Pd": -0.09}, "spin_polarisation_at_fermi_level_percent": -10, "list_of_orders": [{"order": "parallel spins", "energy_meV_per_magnetic_atom": 0}, {"order": "spins opposed in none of the Co1–Co2 pairs at 3.04 Å and 1/4 of the Co2–Co2 pairs at 4.30 Å", "energy_meV_per_magnetic_atom": 5.1}, {"order": "spins opposed in 1/6 of the Co1–Co2 pairs at 3.04 Å and 1/3 of the Co2–Co2 pairs at 4.30 Å", "energy_meV_per_magnetic_atom": 25}, {"order": "spins opposed in all of the Co1–Co2 pairs at 3.04 Å and none of the Co2–Co2 pairs at 4.30 Å", "energy_meV_per_magnetic_atom": 70}]}, "structure": {"cell": {"a": 4.303, "c": 21.032}, "sites": [["Ti", "6c", 0, 0, 0.1206], ["Ti", "6c", 0, 0, 0.3716], ["Co", "3a", 0, 0, 0], ["Co", "6c", 0, 0, 0.25], ["Pd", "3b", 0, 0, 0.5]], "relaxed_in": "r²SCAN", "starting_structure": "a calculated one from the Alexandria database"}, "ground_state": {"method": "r²SCAN", "program": "dft", "energy_above_hull_meV_per_atom": 60}, "notes_on_the_results": {"notes": ["By their coarse meshes of k-points, the list's energies can be several meV off.", "The polarisation is averaged over about 0.1 eV, and is negative since it favours the minority spin.", "The magnetic order is undecided, since the lowest states are too close to rank with confidence. One of them has opposed spins and no net moment, and the values are for another. The opposed moments on Ti are too small to count in the order's name, and over 0.5 μB they would make it ferrimagnetic.", "This is the lowest state found from 13 collinear starts. The list's distances and energies, per Co, are from rougher runs with fewer k-points, on the structure relaxed from parallel spins. With the two compared states relaxed and with the full k-points, the best other state lies 2.5 meV per Co higher. The list leaves out further states, from +41 up."]}}